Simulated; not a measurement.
{"formula": "FeCoRhGa", "space_group": "F-43m", "property": "orbital make-up of the electronic states", "method": {"name": "r²SCAN, with Löwdin's projections of the states", "program": "our DFT code", "known_error": "In our tests on 61 crystals, our DFT code and VASP agreed within 0.05 eV on a centre and 1 point on a share nine times in ten, but another choice of orbitals often changes a share by 10 to 60% of itself, and typically moves a centre by 0.1 eV, or by 0.3 for an early metal's d and 0.7 for a metal's p."}, "notes": ["Our DFT code projects the states on free atoms' orbitals, made orthogonal by Löwdin's method, and our own script averages over energy, so counts and shares are approximate.", "A shell's centre is the mean energy of the middle 80% of its filled states, over all its element's atoms, and its marks are the means around their 10% and 90% points. Its count includes its share of the bonds, so a formally empty shell has one too.", "Energies are from the Fermi level, and states are counted down to −12 eV, or −17 for Ga 4s and Ga 4p. A shell may have gaps between its marks, so its centre is a mean and needn't be a level. Weight in a distant band can pull a mark far out, and the centre too.", "Densities of states are of both spins, and are converged to about 5%, except beside narrow peaks and in dips. Those at the Fermi level are averaged over about 0.1 eV, so beside a steep edge they take in its tail.", "The rest of the states lies in shells that aren't named, such as most elements' outer s, or in no orbital, as between the atoms. Most metals' empty p shells aren't projected on, so their neighbours' counts and shares take in part of that weight.", "The remaining notes are on the crystal's structure and ground state.", "r²SCAN puts the magnetic metals Cr, Fe and Co too low in energy beside many of their compounds, so one that has been made can seem unstable, most of all where that element is among its competing phases.", "r²SCAN can give a metal moments that are too large, or that the real one lacks, and can choose the wrong order."], "structure": {"cell": {"a": 5.863}, "sites": [["Fe", "4a", 0, 0, 0], ["Co", "4c", 0.25, 0.25, 0.25], ["Rh", "4d", 0.75, 0.75, 0.75], ["Ga", "4b", 0.5, 0.5, 0.5]], "relaxed_in": "r²SCAN", "starting_structure": "a calculated one from the Open Quantum Materials Database"}, "values": {"filled_shells": {"Fe 3d": {"electrons_per_atom": 6.5, "centre_eV": -3.67, "lower_mark_eV": -5.4, "upper_mark_eV": -1.6}, "Co 3d": {"electrons_per_atom": 7.8, "centre_eV": -2.31, "lower_mark_eV": -4.4, "upper_mark_eV": -0.9}, "Rh 4d": {"electrons_per_atom": 8.4, "centre_eV": -3.23, "lower_mark_eV": -5.5, "upper_mark_eV": -1.3}, "Ga 4s": {"electrons_per_atom": 1.2, "centre_eV": -7.79, "lower_mark_eV": -9.5, "upper_mark_eV": -3.1}, "Ga 4p": {"electrons_per_atom": 2.6, "centre_eV": -4.11, "lower_mark_eV": -6.7, "upper_mark_eV": -1.2}}, "states_at_the_fermi_level_per_eV_per_atom": 0.19, "mean_states_per_eV_per_atom_in_ranges_from_the_fermi_level": {"−1.5 to 0 eV": 0.71, "−0.3 to 0 eV": 0.24, "0 to 0.3 eV": 0.18, "0 to 1.5 eV": 0.8}, "shares_at_the_fermi_level_percent": {"Rh 4d": 30, "Ga 4p": 28, "Co 3d": 16, "Fe 3d": 7, "Ga 4s": 4, "the rest": 16}, "states_at_the_fermi_level_per_eV_per_atom_of_its_element": {"Fe 3d": 0.052, "Co 3d": 0.12, "Rh 4d": 0.23, "Ga 4s": 0.027, "Ga 4p": 0.21}}, "ground_state": {"method": "r²SCAN", "program": "our DFT code", "energy_above_hull_meV_per_atom": 68, "magnetic_order": "ferromagnetic"}, "notes_on_the_results": {"notes": ["Within 1.5 eV of the Fermi level the density of states, per eV and atom and averaged over about 0.1 eV, is highest (1.74) at +1.00 eV. Within 1.5 eV of the Fermi level it is lowest (0.17) at +0.30 eV."]}, "run_times": {"this_property": ["Our DFT code, r²SCAN single point with density of states (4 atoms, 11×11×11 k-mesh, 19×19×19 k-mesh for the density of states, spin-polarised): 83 s on 4 vCPUs (Intel Xeon)."]}}